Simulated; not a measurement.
{"formula": "Zn2AlCr3Se8", "space_group": "R-3m", "property": "electronic permittivity and Born charges", "method": {"name": "HSE06 perturbation theory, with the ions held, on the structure from r²SCAN, in its magnetic order", "program": "dft", "known_error": "In our tests of HSE06 on 15 magnetic insulators, beside four in which it gave no value or didn't finish, the electronic permittivity was typically 6% from the measured one, and no crystal's mean error was much over 10%, except in two compounds of Eu, whose values were 20 and 51% too high."}, "notes": ["The indices and the reflectance, at normal incidence, hold well below the gap and above the vibrations, and the polarisability is by Clausius and Mossotti's relation. A single permittivity is a mean over directions, and the single index and the reflectance follow from the mean electronic permittivity. The principal indices are listed lowest first, and the birefringence is their spread.", "Tensors have x along a and y in the plane of a and b, and a Born tensor is that of the atom at its site's listed position, with a row for each direction of the field. An element's sites are numbered in the structure's order.", "The structure's stability wasn't tested in HSE06.", "The remaining notes are on the crystal's structure and ground state.", "r²SCAN can choose the wrong magnetic order, or give one to a crystal that really has none."], "caution": "Some of these results are doubtful; see the notes after them.", "structure": {"cell": {"a": 7.462, "c": 18.253}, "sites": [["Zn", "6c", 0, 0, 0.3758], ["Al", "3a", 0, 0, 0], ["Cr", "9d", 0.5, 0, 0.5], ["Se", "6c", 0, 0, 0.2409], ["Se", "18h", 0.1542, 0.8458, 0.0866]], "relaxed_in": "r²SCAN", "starting_structure": "a calculated one, made by putting other elements into a structure from the Materials Project or the Crystallography Open Database and relaxing it with the learned potential PET-OMat"}, "values": {"electronic_permittivity": 8.34, "refractive_index": 2.89, "principal_refractive_indices": [2.837, 2.914, 2.914], "birefringence": 0.078, "reflectance_below_the_gap": 0.236, "electronic_polarisability_Å3_per_formula_unit": 49.7, "electronic_permittivity_tensor": [[8.49, 0, 0], [0, 8.49, 0], [0, 0, 8.05]], "born_charges_e": [{"site": "Zn", "mean": 2.36, "tensor": [[2.21, 0, 0], [0, 2.21, 0], [0, 0, 2.64]]}, {"site": "Al", "mean": 3.04, "tensor": [[2.34, 0, 0], [0, 2.34, 0], [0, 0, 4.45]]}, {"site": "Cr", "mean": 1.92, "tensor": [[1.55, 0, 0], [0, 2.92, -0.39], [0, -0.29, 1.31]]}, {"site": "Se1", "mean": -1.6, "tensor": [[-1.46, 0, 0], [0, -1.46, 0], [0, 0, -1.87]]}, {"site": "Se2", "mean": -1.72, "tensor": [[-1.82, 0.12, 0.23], [0.12, -1.69, -0.13], [0.37, -0.21, -1.65]]}]}, "ground_state": {"method": "r²SCAN", "program": "dft", "energy_above_hull_meV_per_atom": 6, "magnetic_order": "antiferromagnetic"}, "notes_on_the_results": {"notes": ["Those differ slightly, which adds to the error of any difference between the runs, and can by itself fail a check.", "The field's first k-mesh was too coarse, so HSE06's response is from a finer one.", "Where the gap without exact exchange is narrow or closed, as it is here, HSE06's electronic permittivity can be far off.", "The remaining notes are on the crystal's structure and ground state.", "Without a U, the gap in r²SCAN of a compound with moments on an open d shell can be several times too narrow."]}, "run_times": {"this_property": ["HSE06 single point (28 atoms, 16 k-points, spin-polarised): 84 s on 16 vCPUs (AMD EPYC).", "HSE06 DFPT permittivity and Born charges with their ground state (28 atoms, 16 k-points, spin-polarised): 35 min on 32 vCPUs (AMD EPYC).", "PBEsol+U single point (28 atoms, 25 k-points, spin-polarised): 16 s on 4 vCPUs (AMD EPYC).", "PBEsol+U single point (28 atoms, 64 k-points, spin-polarised): 12 s on 16 vCPUs (AMD EPYC).", "PBEsol+U single point with band energies, 4 runs (28 atoms, 64 k-points, spin-polarised): from 14 s (bands at 4 k-points) to 27 s (bands at 39 k-points) on 16 vCPUs (AMD EPYC), summing to 79 s.", "HSE06 DFPT permittivity and Born charges with their ground state (28 atoms, 64 k-points, further k-points of its own for the field's response, spin-polarised): 56 min on 32 vCPUs (Intel Xeon).", "Together these used 50 vCPU-hours."]}}